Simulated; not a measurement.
{"formula": "Y2Cu2GeSi", "space_group": "P-6m2", "property": "electric field gradients and quadrupole couplings", "method": {"name": "r²SCAN", "program": "dft", "known_error": "In our tests on 74 crystals, 83 quadrupole couplings of various elements lay typically 10% from the measured ones, and within 25% four times in five, though small ones can be far off."}, "notes": ["The gradients are for atoms at rest. Vzz is the tensor's principal value of largest size. A coupling is the size of eQVzz/h, for the isotope's tabulated quadrupole moment Q (Stone, IAEA, INDC(NDS)-0833, 2021). A site's number counts its element's sites in the structure's order."], "caution": "Some of these results are doubtful; see the notes after them.", "structure": {"cell": {"a": 4.142, "c": 7.619}, "sites": [["Y", "2g", 0, 0, 0.2485], ["Cu", "1c", "1/3", "2/3", 0], ["Cu", "1f", "2/3", "1/3", 0.5], ["Ge", "1d", "1/3", "2/3", 0.5], ["Si", "1e", "2/3", "1/3", 0]], "relaxed_in": "r²SCAN", "starting_structure": "a calculated one from the Open Quantum Materials Database"}, "values": {"sites": {"Y": {"Vzz_1e21_V_per_m2": -1.24, "asymmetry": 0.0}, "Cu1": {"Vzz_1e21_V_per_m2": 7.12, "asymmetry": 0.0, "Vzz_axis": "along c", "isotope": "63Cu", "quadrupole_coupling_size_MHz": 37.9, "highest_NQR_line_MHz": 18.9}, "Cu2": {"Vzz_1e21_V_per_m2": 7.26, "asymmetry": 0.0, "Vzz_axis": "along c", "isotope": "63Cu", "quadrupole_coupling_size_MHz": 38.6, "highest_NQR_line_MHz": 19.3}, "Ge": {"Vzz_1e21_V_per_m2": 1.22, "asymmetry": 0.0, "isotope": "73Ge", "quadrupole_coupling_size_MHz": 5.76, "highest_NQR_line_MHz": 0.961}, "Si": {"Vzz_1e21_V_per_m2": 0.09, "asymmetry": 0.0}}}, "ground_state": {"method": "r²SCAN", "program": "dft", "energy_above_hull_meV_per_atom": 2, "magnetic_order": "none"}, "notes_on_the_results": {"notes": ["By Löwdin's projections, Cu1's d orbitals hold 9.69 electrons, and dxy + dx²−y² − (dxz + dyz)/2 − dz² is −0.06, with z along the axis of Vzz; Cu2's d orbitals hold 9.70 electrons, and dxy + dx²−y² − (dxz + dyz)/2 − dz² is −0.06, with z along the axis of Vzz. These counts move charge from anions to cations, so they compare only between sites with like neighbours, and to about 0.03 electron. A positive imbalance makes Vzz more positive, but uneven p orbitals, which aren't counted, often outweigh it.", "At Y, Ge and Si, a coarser mesh of k-points may change the gradient by up to a quarter, or by 0.04 × 10²¹ V/m² where it is small."]}, "run_times": {"this_property": ["r²SCAN single point with electric field gradients (6 atoms, 4,400 k-points): 10 s on 16 vCPUs (AMD EPYC).", "r²SCAN single point with electric field gradients (6 atoms, 2,025 k-points): 31 s on 4 vCPUs (AMD EPYC).", "r²SCAN single point (6 atoms, 1,008 k-points): 19 s on 4 vCPUs (AMD EPYC).", "Together these used 6.0 vCPU-minutes."]}}